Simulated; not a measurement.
{"material": "amorphous Si₇₈Zr₂₂ oxynitride with 63% N", "family": "silicate glasses and oxynitrides", "design": {"base": "Si", "second": "Zr", "second_percent": 22, "third": null, "third_percent": 0, "fourth": null, "fourth_percent": 0, "nitrogen": 63}, "nominal_atomic_percent": {"N": 38.01, "O": 22.32, "Si": 30.94, "Zr": 8.73}, "method": "One cell of this glass, which learned potentials quenched from the melt and DFT then relaxed. One cell's values scatter about the glass's. Springs kept the hot anions from pairing. So fast a quench leaves more disorder than a real glass has, and the composition may really crystallise or unmix. VASP then calculated the cells in r²SCAN+rVV10 at one k-point, without spin. A cell counts as relaxed if no force is over 0.15 eV/Å. A learned potential proposes how the ions follow a strain or a field, and directions in which it slides are pinned. That can leave one cell's modulus a fifth too high. The moduli are Voigt's averages, an upper bound. Neighbours are counted within 1.32 times the cation's usual distance to its three nearest anions, and their means are over the cations. The mean bond length averages each kind of bond's median. The formation energy is from the elements' crystals and molecules, whose runs had their own cutoff and k-meshes, with no correction. The electrons' responses are plain r²SCAN's. The spectrum is of independent electrons on a finer mesh, with the empty bands raised by HSE06's shift. Tauc's line is fitted where α is 30,000 to 200,000 per cm, and no gap is given where it ends well below the cells' lowest transitions. The index is at 633 nm, from ε∞ in a finite field, with that spectrum's dispersion.", "check_against_measurements": {"summary": "Against measurements on dense films and bulk glasses of oxides and oxynitrides, this method's mean error, and its root-mean-square error in a change, were: density 1% low and 5% (45 cases); Young's modulus 18% low and 21% (29 cases); index 1% high and 3% (34 cases); dielectric constant κ 3% low and 37% (76 cases); Tauc gap 13% low and 23% (31 cases, and 1 with no value). Over amorphous materials of all sorts, they were 1% high and 2% for 50 bond lengths, and 1% high and 13% for 53 coordination numbers. No formation energy or thermal conductivity was compared.", "properties": {"density": {"bar": "met", "least_change_taken_as_resolved": "12%"}, "Young's modulus": {"bar": "missed, with an error in a change of 21% (23% among films), against a bar of 11% and 64% for predicting no change", "least_change_taken_as_resolved": "26%"}, "refractive index": {"bar": "missed, with an error in a change of 4.1% among films, against a bar of 3.5% and 19% for predicting no change", "least_change_taken_as_resolved": "7%"}, "dielectric constant κ": {"bar": "missed, with an error in a change of 37% (45% among films), against a bar of 15% and 90% for predicting no change", "least_change_taken_as_resolved": "45%"}, "Tauc gap": {"bar": "missed, with an error in a change of 23%, against a bar of 9% and 39% for predicting no change", "least_change_taken_as_resolved": "26%"}, "mean bond length": {"bar": "missed, with an error in a change of 2.7% among films, against a bar of 2% and 22% for predicting no change", "least_change_taken_as_resolved": "4%"}, "mean coordination number": {"bar": "missed, with an error in a change of 13% (15% among films), against a bar of 10% and 69% for predicting no change", "least_change_taken_as_resolved": "17%"}}}, "atoms_in_the_cell": {"N": 38, "O": 23, "Si": 31, "Zr": 9}, "density_g_per_cm3": 3.524, "youngs_modulus_gpa": 170.574, "mean_coordination": 4.5, "mean_bond_length_angstrom": 1.863, "formation_energy_ev_per_atom": -1.827, "static_dielectric_constant": 11.683, "refractive_index": 2.06, "tauc_gap_ev": 3.428, "bulk_modulus_gpa": 113.587, "shear_modulus_gpa": 68.245, "electronic_dielectric_constant": 4.067, "hse06_gap_between_levels_at_gamma_ev": 2.636, "failures": [], "structure_from_the_learned_potential": {"cubic_cell_side_angstrom": 10.713, "positions_angstrom": {"N": [[10.63, 2.032, 9.019], [1.971, 5.993, 6.699], [4.29, 1.346, 2.131], [1.902, 2.862, 1.778], [2.212, 1.008, 7.535], [10.129, 1.428, 6.267], [5.102, 9.618, 9.074], [9.756, 2.74, 2.303], [1.192, 8.795, 0.071], [5.797, 0.513, 0.42], [9.848, 9.958, 9.396], [5.195, 1.197, 7.305], [2.69, 8.704, 7.445], [9.64, 7.383, 10.545], [7.228, 0.146, 2.738], [3.617, 7.91, 1.179], [7.535, 8.434, 7.477], [0.337, 0.67, 0.936], [2.988, 10.631, 0.097], [5.637, 7.241, 2.852], [3.182, 8.029, 4.289], [4.054, 2.214, 4.654], [2.142, 5.645, 1.224], [8.684, 1.737, 10.609], [4.068, 4.307, 2.793], [6.563, 3.113, 5.77], [9.5, 4.48, 10.527], [7.427, 0.183, 8.493], [0.678, 7.414, 3.453], [7.708, 6.004, 9.004], [9.139, 8.911, 1.944], [10.174, 5.549, 2.323], [1.421, 10.177, 5.198], [1.132, 3.483, 6.703], [7.298, 5.65, 6.678], [7.972, 8.412, 4.391], [8.297, 3.304, 8.17], [3.9, 3.279, 7.159]], "O": [[6.214, 2.973, 2.836], [7.791, 4.171, 1.63], [7.176, 10.547, 5.832], [0.613, 7.963, 5.867], [4.755, 5.269, 5.575], [3.882, 10.304, 5.766], [5.714, 7.945, 5.471], [0.883, 1.38, 3.718], [4.906, 5.512, 0.487], [9.411, 9.673, 6.748], [5.215, 7.102, 7.801], [1.661, 4.795, 3.802], [0.352, 7.673, 8.415], [7.339, 9.043, 10.517], [3.102, 6.764, 9.642], [10.353, 5.362, 5.211], [7.646, 6.601, 0.892], [1.957, 9.938, 2.515], [6.912, 5.647, 4.197], [9.51, 10.535, 4.133], [3.961, 2.097, 9.72], [9.97, 5.308, 7.68], [4.706, 9.74, 2.933]], "Si": [[1.6, 10.23, 0.942], [6.604, 7.361, 4.209], [8.442, 9.677, 3.211], [6.818, 6.877, 7.816], [8.647, 5.979, 10.373], [0.437, 5.017, 6.613], [0.568, 1.98, 2.132], [1.484, 8.407, 4.526], [1.393, 7.57, 7.215], [4.619, 2.751, 3.089], [6.396, 4.807, 5.553], [3.746, 1.859, 8.109], [8.333, 8.157, 0.768], [10.649, 8.501, 9.73], [10.103, 0.817, 10.212], [5.666, 0.13, 2.116], [5.03, 2.406, 6.112], [0.27, 5.776, 3.781], [0.636, 1.981, 7.417], [4.177, 8.115, 2.772], [3.492, 6.333, 0.446], [4.114, 1.11, 0.32], [8.37, 4.956, 7.801], [2.408, 4.346, 2.289], [8.09, 9.151, 5.914], [6.451, 10.264, 9.853], [9.259, 3.005, 9.578], [2.462, 10.247, 6.634], [0.015, 0.559, 4.907], [9.458, 4.263, 1.585], [8.629, 9.7, 8.221]], "Zr": [[7.879, 2.015, 1.82], [3.36, 8.756, 9.838], [5.987, 5.198, 2.087], [0.686, 7.141, 1.44], [3.951, 7.09, 6.169], [7.865, 1.698, 6.906], [2.857, 4.041, 5.643], [3.084, 0.255, 3.863], [5.594, 9.85, 7.121]]}}, "structure_relaxed_by_dft": {"cubic_cell_side_angstrom": 10.689, "positions_angstrom": {"N": [[10.609, 2.029, 9.005], [1.965, 5.965, 6.694], [4.248, 1.336, 2.118], [1.856, 2.917, 1.741], [2.227, 0.999, 7.53], [10.118, 1.408, 6.262], [5.107, 9.632, 9.022], [9.71, 2.725, 2.328], [1.188, 8.757, 0.102], [5.788, 0.526, 0.422], [9.845, 9.934, 9.376], [5.233, 1.207, 7.269], [2.697, 8.675, 7.434], [9.587, 7.372, 10.501], [7.233, 0.115, 2.722], [3.717, 7.931, 1.121], [7.543, 8.411, 7.45], [0.335, 0.668, 0.951], [2.968, 10.62, 0.068], [5.628, 7.22, 2.842], [3.173, 8.025, 4.258], [4.03, 2.201, 4.637], [2.097, 5.738, 1.266], [8.661, 1.728, 10.594], [4.033, 4.317, 2.789], [6.555, 3.103, 5.732], [9.465, 4.464, 10.518], [7.431, 0.182, 8.476], [0.618, 7.405, 3.494], [7.675, 5.978, 8.982], [9.162, 8.854, 1.927], [10.075, 5.556, 2.351], [1.428, 10.156, 5.193], [1.133, 3.463, 6.671], [7.284, 5.631, 6.652], [7.983, 8.37, 4.367], [8.259, 3.277, 8.16], [3.905, 3.269, 7.123]], "O": [[6.173, 2.942, 2.836], [7.744, 4.143, 1.62], [7.196, 10.506, 5.806], [0.63, 7.955, 5.887], [4.75, 5.26, 5.541], [3.894, 10.268, 5.766], [5.716, 7.91, 5.452], [0.909, 1.38, 3.709], [4.844, 5.481, 0.479], [9.434, 9.626, 6.723], [5.214, 7.101, 7.779], [1.618, 4.799, 3.795], [0.363, 7.627, 8.419], [7.302, 9.036, 10.516], [3.075, 6.767, 9.597], [10.287, 5.344, 5.234], [7.607, 6.581, 0.891], [1.968, 9.894, 2.508], [6.919, 5.619, 4.161], [9.526, 10.496, 4.099], [3.996, 2.104, 9.691], [9.95, 5.265, 7.701], [4.711, 9.729, 2.942]], "Si": [[1.597, 10.207, 0.94], [6.612, 7.332, 4.186], [8.452, 9.634, 3.194], [6.82, 6.864, 7.791], [8.615, 5.958, 10.346], [0.431, 4.999, 6.618], [0.563, 1.992, 2.132], [1.479, 8.382, 4.532], [1.411, 7.536, 7.226], [4.57, 2.753, 3.072], [6.39, 4.791, 5.515], [3.77, 1.86, 8.081], [8.295, 8.133, 0.758], [10.638, 8.473, 9.717], [10.086, 0.817, 10.197], [5.663, 0.13, 2.109], [5.024, 2.403, 6.07], [0.218, 5.764, 3.802], [0.638, 1.971, 7.407], [4.177, 8.103, 2.753], [3.453, 6.346, 0.432], [4.101, 1.116, 0.315], [8.339, 4.923, 7.784], [2.377, 4.391, 2.276], [8.114, 9.106, 5.888], [6.45, 10.269, 9.823], [9.236, 2.996, 9.561], [2.464, 10.216, 6.637], [0.03, 0.561, 4.9], [9.414, 4.247, 1.597], [8.64, 9.688, 8.189]], "Zr": [[7.849, 2.001, 1.828], [3.395, 8.751, 9.824], [5.954, 5.193, 2.066], [0.559, 7.184, 1.496], [3.966, 7.074, 6.16], [7.798, 1.701, 6.891], [2.835, 4.026, 5.624], [3.084, 0.235, 3.859], [5.605, 9.828, 7.079]]}}, "run_times": ["melt and quench on the learned potential PET-MAD-S 1.6 (with VASP's single points, to correct its pressure), 6 runs (98 to 103 atoms): 5,703 to 8,272 s each on 4 vCPUs (AMD EPYC).", "r²SCAN+rVV10 relaxation in VASP, 6 runs (98 to 103 atoms): 228 to 589 s each on 16 vCPUs (AMD EPYC, Intel Xeon).", "r²SCAN response to a field in VASP, 4 runs (101 to 103 atoms): 1,649 to 2,301 s each on 16 vCPUs (AMD EPYC).", "r²SCAN+rVV10 force constants in VASP, 4 runs (101 to 103 atoms): 510 to 748 s each on 16 vCPUs (AMD EPYC).", "r²SCAN+rVV10 elastic constants in VASP, 6 runs (98 to 103 atoms): 624 to 1,195 s each on 16 vCPUs (AMD EPYC).", "HSE06 levels in VASP, 4 runs (101 to 103 atoms): 125 to 191 s each on 16 vCPUs (AMD EPYC).", "r²SCAN optical spectrum in VASP, 4 runs (101 to 103 atoms): 521 to 867 s each on 16 vCPUs (AMD EPYC)."]}